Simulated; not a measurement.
{"formula": "CsNa2NbO4", "space_group": "I-42m", "property": "Bader charges", "method": {"name": "r²SCAN, with Bader's analysis of the density", "program": "our DFT code", "known_error": "In our tests on over 100 crystals, our DFT code's and VASP's mean charges of an element differed by 0.01 e in the median, and by about 0.3 e at most, in perchlorates, where our DFT code's match a calculation with all the electrons."}, "notes": ["A Bader charge is not an oxidation state: in a salt it's usually smaller, and in an alloy it also counts how the atoms share the space.", "Our own script averages the atoms' charges, and gives any maximum of the density on a bond between two like atoms of a non-metal or metalloid to those atoms.", "The remaining notes are on the crystal's structure and ground state.", "In a wide-gap oxide of Ti, V, Nb, Ta, Mo or W, the gap in r²SCAN is typically 0 to 15% below the measured edge of absorption, by our tests."], "values": {"mean_charges_e": {"Cs": 0.83, "Na": 0.88, "Nb": 2.62, "O": -1.3}, "mean_basin_volumes_Å3": {"Cs": 33.2, "Na": 9.6, "Nb": 11.9, "O": 19.8}}, "structure": {"cell": {"a": 6.006, "c": 7.944}, "sites": [["Cs", "2a", 0, 0, 0], ["Na", "4d", 0, 0.5, 0.25], ["Nb", "2b", 0, 0, 0.5], ["O", "8i", 0.1768, 0.1768, 0.3624]], "relaxed_in": "r²SCAN", "starting_structure": "a calculated one from the Alexandria database"}, "ground_state": {"method": "r²SCAN", "program": "our DFT code", "energy_above_hull_meV_per_atom": 44, "magnetic_order": "none"}, "run_times": {"this_property": ["Our DFT code, r²SCAN single point with Bader charges (8 atoms, 7×7×7 k-mesh): 15 s on 4 vCPUs (Intel Xeon)."]}}